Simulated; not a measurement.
{"formula": "C5H3BrOS", "space_group": "P2_1/c", "property": "orbital make-up of the electronic states", "method": {"name": "r²SCAN+rVV10, with Löwdin's projections of the states", "program": "our DFT code", "known_error": "In our tests on 61 crystals, our DFT code and VASP agreed within 0.05 eV on a centre and 1 point on a share nine times in ten, but another choice of orbitals often changes a share by 10 to 60% of itself, and typically moves a centre by 0.1 eV, or by 0.3 for an early metal's d and 0.7 for a metal's p."}, "notes": ["Our DFT code projects the states on free atoms' orbitals, made orthogonal by Löwdin's method, and our own script averages over energy, so counts and shares are approximate.", "A shell's centre is the mean energy of the middle 80% of its filled states, over all its element's atoms, and its marks are the means around their 10% and 90% points. Its count includes its share of the bonds, so a formally empty shell has one too.", "What a shell has below the lowest energy that is counted, as in the 2s bands of N, O and F, is left out, so its count can be short.", "Energies are from the valence-band top, and states are counted down to −12 eV. A shell may have gaps between its marks, so its centre is a mean and needn't be a level. Weight in a distant band can pull a mark far out, and the centre too.", "The shares of the highest filled and the lowest empty state are means over any states that are degenerate with them. Those within 0.3 eV can differ, since a flatter band nearby can outweigh that state.", "The rest of the states lies in shells that aren't named, such as most elements' outer s, or in no orbital, as between the atoms.", "These states are calculated without spin–orbit coupling, which would split Br 4p.", "The remaining notes are on the crystal's structure and ground state.", "In a crystal of molecules, the gap in r²SCAN+rVV10 was typically 35 to 45% narrower than by G₀W₀ in our tests."], "structure": {"cell": {"a": 4.058, "b": 8.447, "c": 16.957, "beta": 90.17}, "sites": [["C", "4e", 0.0159, 0.1795, 0.3908], ["C", "4e", 0.0892, 0.6782, 0.5779], ["C", "4e", 0.2167, 0.0633, 0.4302], ["C", "4e", 0.2662, 0.5893, 0.6337], ["C", "4e", 0.2968, 0.6628, 0.7058], ["H", "4e", 0.0368, 0.6417, 0.5181], ["H", "4e", 0.2871, 0.0953, 0.4913], ["H", "4e", 0.4163, 0.6196, 0.7586], ["O", "4e", 0.3094, 0.5608, 0.9002], ["S", "4e", 0.108, 0.6571, 0.206], ["Br", "4e", 0.4374, 0.1135, 0.1123]], "relaxed_in": "r²SCAN+rVV10", "starting_structure": "a measured one from the Crystallography Open Database"}, "values": {"filled_shells": {"C 2p": {"electrons_per_atom": 2.7, "centre_eV": -4.9, "lower_mark_eV": -9.1, "upper_mark_eV": -0.7}, "H 1s": {"electrons_per_atom": 0.7, "centre_eV": -6.34, "lower_mark_eV": -9.9, "upper_mark_eV": -2.2}, "O 2p": {"electrons_per_atom": 4.6, "centre_eV": -3.35, "lower_mark_eV": -6.6, "upper_mark_eV": -0.3}, "S 3p": {"electrons_per_atom": 3.7, "centre_eV": -3.29, "lower_mark_eV": -7.1, "upper_mark_eV": -0.6}, "Br 4p": {"electrons_per_atom": 5.0, "centre_eV": -2.25, "lower_mark_eV": -5.4, "upper_mark_eV": -0.5}}, "shares_within_0.3_eV_of_the_valence_band_top_percent": {"C 2p": 43, "Br 4p": 22, "O 2p": 20, "S 3p": 11, "H 1s": 2, "the rest": 2}, "shares_within_0.3_eV_of_the_conduction_band_bottom_percent": {"C 2p": 64, "O 2p": 20, "S 3p": 11, "Br 4p": 1, "the rest": 4}, "shares_of_the_highest_filled_state_percent": {"C 2p": 55, "Br 4p": 21, "S 3p": 12, "O 2p": 11, "the rest": 1}, "shares_of_the_lowest_empty_state_percent": {"C 2p": 64, "O 2p": 22, "S 3p": 10, "the rest": 3}}, "ground_state": {"method": "r²SCAN+rVV10", "program": "our DFT code", "energy_above_hull_meV_per_atom": 317, "magnetic_order": "none"}, "run_times": {"this_property": ["Our DFT code, r²SCAN+rVV10 single point with density of states (44 atoms, 54 k-points, 392-point k-mesh for the density of states): 2.6 min on 16 vCPUs (Intel Xeon)."]}}